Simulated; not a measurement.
{"formula": "LaMnRhP2", "space_group": "I-4m2", "property": "relaxed structure and formation energy", "method": {"name": "r²SCAN", "program": "dft", "known_error": "On magnetic metals in our tests, it missed measured formation enthalpies by 0.08 eV per atom and volumes by 2% on average. Its competing phases and elements may have used any of our builds. Put on one zero, their energies agreed within 0.13 meV per atom in nine of ten, but about one magnetic run in fifty ended in another state."}, "notes": ["A learned potential took the relaxation's first steps, and DFT finished it. No distortion of lower symmetry was looked for, except any that an order of spins or orbitals brings, so the crystal may be unstable against one.", "The hull is built from a list of measured and predicted phases of these elements, in the same method. Most of those were relaxed by a learned potential and then loosely by DFT, which in a few left the potential's cell as it was.", "In our tests the cohesive energies of 22 transition metals missed by 0.4 eV per atom on average, and a compound carries its elements' errors in proportion.", "The states at the Fermi level are averaged over about 0.1 eV.", "Our list of phases has no other structure of this formula, so none was compared.", "r²SCAN can give a metal moments that are too large, or that the real one lacks, and can choose the wrong order."], "caution": "Some of these results are doubtful; see the notes after them.", "values": {"formation_energy_eV_per_atom": -1.111, "energy_above_hull_meV_per_atom": 70, "cohesive_energy_eV_per_atom": 4.99, "band_gap_eV": 0.0, "states_at_fermi_level_per_eV_per_atom": 0.55, "unenhanced_sommerfeld_coefficient_mJ_per_K2_per_mol_of_atoms": 1.3, "density_g_per_cm3": 6.67, "volume_Å3_per_atom": 17.87, "magnetic_order": "antiferromagnetic", "kind_of_order_is_decided_in_this_method": true, "net_moment_μB_per_formula_unit": 0.0, "dimensions_of_bonding": 3, "is_polar": false, "nearest_neighbours_Å": {"Mn–P": 2.38, "Rh–P": 2.38, "La–P": 3.19}, "neighbours": {"La": "8 P at 3.19 Å, 4 Mn at 3.48 Å, 4 Rh at 3.48 Å and 4 La at 3.95 Å [distorted LaP₈ cube]", "Mn": "4 P at 2.38 Å, 4 Rh at 2.79 Å and 4 La at 3.48 Å [MnP₄ tetrahedron]", "Rh": "4 P at 2.38 Å, 4 Mn at 2.79 Å and 4 La at 3.48 Å [RhP₄ tetrahedron]", "P": "2 Mn at 2.38 Å, 2 Rh at 2.38 Å and 4 La at 3.19 Å"}, "shortest_distances_of_other_pairs_Å": {"Mn–Mn": 3.95, "Rh–Rh": 3.95}, "lowest_mixture_of_other_formulas": [{"formula": "MnRhP", "space_group": "Pnma", "share_of_atoms": 0.6, "formation_energy_eV_per_atom": -0.752, "structure_is_by_analogy": true}, {"formula": "LaP", "space_group": "Fm-3m", "share_of_atoms": 0.4, "formation_energy_eV_per_atom": -1.823, "structure_is_from": "the Materials Project"}], "energy_above_that_mixture_meV_per_atom": 70}, "structure": {"cell": {"a": 3.95, "c": 11.455}, "sites": [["La", "2a", 0, 0, 0], ["Mn", "2c", 0, 0.5, 0.25], ["Rh", "2d", 0, 0.5, 0.75], ["P", "4e", 0, 0, 0.3659]], "relaxed_in": "r²SCAN", "before_relaxation": {"source": "a calculated one from the Alexandria database", "space_group": "I-4m2", "cell": {"a": 3.961, "c": 10.893}, "sites": [["La", "2a", 0, 0, 0], ["Mn", "2c", 0, 0.5, 0.25], ["Rh", "2d", 0, 0.5, 0.75], ["P", "4e", 0, 0, 0.3573]]}}, "notes_on_the_results": {"notes": ["Through its 8 P, La shares faces with 4 La, edges with 4 La, 4 Mn and 4 Rh, and corners with 8 Mn and 8 Rh. Through its 4 P, Mn shares edges with 4 La and 4 Rh, and corners with 8 La and 4 Mn (Mn–P–Mn 112°). Through its 4 P, Rh shares edges with 4 La and 4 Mn, and corners with 8 La and 4 Rh (Rh–P–Rh 112°).", "The formation energy is relative to double hcp La, antiferromagnetic δ-Mn (lower in r²SCAN than its usual form), fcc Rh and black P (measured enthalpies usually start from red P or else from white P, which lies higher).", "In its magnetic order, a distortion shifts atoms by up to 0.06 Å, which is averaged out in the structure that is given."]}, "run_times": {"relaxation_and_ground_state": ["The learned potential PET-OMat, first guess at the structure, which DFT may not use (5 atoms): 11 s on 4 vCPUs (AMD EPYC).", "r²SCAN single point, 6 runs (spin-polarised): from 7 s (5 atoms, 128 k-points) to 31 s (10 atoms, 256 k-points, light settings) on 4 vCPUs (AMD EPYC), summing to 2.0 min.", "r²SCAN single point, 5 runs (spin-polarised): from 15 s (10 atoms, 288 k-points, light settings) to 4.3 min (20 atoms, 576 k-points) on 16 vCPUs (AMD EPYC), summing to 6.3 min.", "r²SCAN relaxation (5 atoms, 512 k-points, spin-polarised, 5 steps): 29 s on 4 vCPUs (AMD EPYC).", "r²SCAN relaxation, 2 runs (spin-polarised, 6 steps): 21 s (10 atoms, 225 k-points) and 71 s (20 atoms, 120 k-points) on 16 vCPUs (AMD EPYC).", "r²SCAN single point with band energies (20 atoms, 576 k-points, bands at 370 k-points, spin-polarised): 5.6 min on 16 vCPUs (AMD EPYC).", "Together these used 3.8 vCPU-hours."]}}